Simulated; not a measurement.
{"formula": "BaSr2GaO4F", "space_group": "I4/mcm", "property": "surface energy and band edges", "of": {"face": "(1 0 0)", "termination": "Sr, with 2 O at 1.31 Å beneath it as cut"}, "method": {"name": "r²SCAN on a slab, with HSE06 for the band edges that are marked so", "program": "dft", "known_error": "In our tests on ten faces, ionisation energies were on average 0.4 eV off in HSE06 and 0.8 in r²SCAN, and up to 1.1 and 1.7 too low (MgO), and seven faces' affinities 0.3 and 0.4 eV off on average, and up to 0.9 and 1.2; the surface energy is untested."}, "notes": ["The cut isn't flat, but goes round some atoms.", "The cut breaks 20.3 Sr–O (2.70 Å), 10.1 Ba–O (2.93 Å) and 5.1 Sr–F (2.57 Å) bonds per nm², for the two new faces together.", "The slab is bare and stoichiometric. A learned potential (PET-OMat) chose its cut and starting positions, from which r²SCAN relaxed it, with its middle held. A reconstruction may have been missed.", "The remaining notes are on the crystal's structure and ground state.", "The gap in r²SCAN is typically 20 to 30% too narrow, by our tests."], "structure": {"cell": {"a": 6.904, "c": 11.427}, "sites": [["Ba", "4a", 0, 0, 0.25], ["Sr", "8h", 0.1676, 0.6676, 0], ["Ga", "4b", 0, 0.5, 0.25], ["O", "16l", 0.1432, 0.6432, 0.3577], ["F", "4c", 0, 0, 0]], "relaxed_in": "r²SCAN", "starting_structure": "a calculated one from the Materials Cloud three-dimensional crystals database, as copied in the data set Massive Atomic Diversity", "slab": {"atoms": 90, "thickness_A": 17.3, "surface_cell": {"a": 6.9, "b": 11.43, "gamma": 90.0}}}, "values": {"surface_energy_J_per_m2": 1.2, "ionisation_energy_eV": 1.85, "electron_affinity_eV": -2.93, "ionisation_energy_hse06_eV": 2.49, "electron_affinity_hse06_eV": -3.25, "tensile_surface_stress_averaged_over_directions_N_per_m": 0.3, "outer_atoms_move_out_from_slab_middle_A": {"Sr": -0.28}}, "ground_state": {"method": "r²SCAN", "program": "dft", "energy_above_hull_meV_per_atom": 0, "magnetic_order": "none"}, "notes_on_the_results": {"notes": ["The slab's lowest empty level lies 3.3 eV below the crystal's conduction band. It isn't counted as a state of the face, since it is bound by under 0.7 eV, if at all, and so probably spreads into the vacuum.", "Another cut of this face gives 1.09 J/m²."]}, "run_times": {"this_property": ["The learned potential PET-OMat, first guess at the structure, which DFT may not use (18 atoms): 8 s on 4 vCPUs (Intel Xeon).", "The learned potential PET-OMat, screening and relaxations of candidate slabs, 3 runs (at most 128 atoms): from 2.2 min (1 face) to 5.3 min (12 faces) on 16 vCPUs, summing to 9.8 min.", "r²SCAN relaxation in a fixed cell, 10 runs (6 k-points, cell with vacuum): from 26 s (54 atoms, 6 steps) to 93 s (108 atoms, 5 steps) on 16 vCPUs (AMD EPYC), summing to 9.0 min.", "r²SCAN single point, 14 runs: from 13 s (36 atoms, 30 k-points) to 61 s (90 atoms, 9 k-points, cell with vacuum) on 16 vCPUs (AMD EPYC), summing to 7.9 min.", "r²SCAN single point, 4 runs: from 22 s (18 atoms, 42 k-points) to 67 s (54 atoms, 4 k-points, cell with vacuum) on 4 vCPUs (AMD EPYC), summing to 3.0 min.", "r²SCAN single point with band energies, 5 runs (cell with vacuum): from 90 s (90 atoms, 6 k-points, bands at 14 k-points) to 2.7 min (108 atoms, 6 k-points, bands at 17 k-points) on 16 vCPUs (AMD EPYC), summing to 10 min.", "r²SCAN single point with band energies (18 atoms, 3×3×3 k-mesh, bands at 1 k-point): 8 s on 4 vCPUs (AMD EPYC).", "HSE06 single point with band energies (18 atoms, 3×3×3 k-mesh, bands at 1 k-point): 26 s on 16 vCPUs (AMD EPYC).", "HSE06 single point (72 atoms, 2 k-points, cell with vacuum): 11 min on 32 vCPUs (AMD EPYC).", "HSE06 single point, 4 runs (54 atoms, 4 k-points, cell with vacuum): 35 to 87 min each on 16 vCPUs (AMD EPYC), summing to 3.9 h.", "Together these used 79 vCPU-hours.", "These runs were for 5 cuts of its faces together."]}}